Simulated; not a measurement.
{"formula": "C14H12N4O5", "space_group": "P-1", "property": "spin–orbit splittings at the band edges", "method": {"name": "r²SCAN with spin–orbit coupling", "program": "dft", "known_error": "In our tests on 11 semiconductors with no atom heavier than tellurium, r²SCAN's split-off energies were typically 5% under the measured ones (in Carrier and Wei, arXiv:cond-mat/0403409), while its gaps are usually too narrow, and its spin splittings have had only one test against measurement (Sakano et al., arXiv:1205.3005)."}, "notes": ["The bands, and so the gap, were made self-consistent with spin–orbit coupling, with no atom moved.", "The crystal has an inversion, which with time reversal keeps every level twofold, so no band's spins are split.", "Coordinates of k are in the reciprocal axes of the conventional cell."], "caution": "The crystal's structure or ground state is in some doubt; see the notes after the results.", "values": {"r²SCAN_gap_without_the_coupling_eV": 1.62, "r²SCAN_gap_with_the_coupling_eV": 1.62, "valence_top_at": "zone-boundary point k = (−0.5, 0.5, 0.5)", "conduction_bottom_at": "zone-boundary point k = (0.5, 0, −0.5)", "valence_spin_splitting_meV": 0, "valence_spin_splitting_coefficient_α_eV_Å": 0, "conduction_spin_splitting_meV": 0, "conduction_spin_splitting_coefficient_α_eV_Å": 0}, "structure": {"cell": {"a": 6.848, "b": 7.488, "c": 14.153, "alpha": 97.89, "beta": 97.43, "gamma": 108.68}, "sites": [["C", "2i", 0.0023, 0.1792, 0.2621], ["C", "2i", 0.0264, 0.0464, 0.3194], ["C", "2i", 0.0529, 0.1477, 0.7173], ["C", "2i", 0.0941, 0.8842, 0.833], ["C", "2i", 0.1553, 0.2131, 0.8132], ["C", "2i", 0.175, 0.0824, 0.8753], ["C", "2i", 0.3001, 0.7317, 0.1391], ["C", "2i", 0.317, 0.603, 0.1983], ["C", "2i", 0.3578, 0.733, 0.5968], ["C", "2i", 0.3621, 0.0654, 0.1134], ["C", "2i", 0.372, 0.9297, 0.1759], ["C", "2i", 0.4084, 0.6708, 0.2962], ["C", "2i", 0.4606, -0.0039, 0.2755], ["C", "2i", 0.4807, 0.866, 0.3347], ["H", "2i", 0.0359, 0.2494, 0.6725], ["H", "2i", 0.0597, 0.3307, 0.2934], ["H", "2i", 0.1154, 0.7839, 0.8778], ["H", "2i", 0.2169, 0.7719, 0.5887], ["H", "2i", 0.2348, 0.6821, 0.0624], ["H", "2i", 0.2618, 0.4506, 0.1684], ["H", "2i", 0.315, 0.5784, 0.5899], ["H", "2i", 0.3388, 0.2811, 0.9971], ["H", "2i", 0.439, 0.2182, 0.1436], ["H", "2i", 0.4252, 0.5713, 0.3431], ["H", "2i", 0.4469, 0.7809, 0.5407], ["H", "2i", 0.4456, 0.0832, 0.5898], ["O", "2i", 0.1833, -0.0054, 0.4611], ["O", "2i", 0.1931, 0.2847, 0.4529], ["O", "2i", 0.2194, 0.5211, 0.7877], ["O", "2i", 0.3206, 0.4822, 0.9324], ["O", "2i", 0.4822, 0.8132, 0.6917], ["N", "2i", 0.1404, 0.1127, 0.4175], ["N", "2i", 0.2354, 0.4165, 0.8456], ["N", "2i", 0.267, 0.1378, 0.9697], ["N", "2i", 0.2686, 0.0031, 0.0241]], "relaxed_in": "r²SCAN+rVV10", "starting_structure": "a measured one from the Crystallography Open Database"}, "ground_state": {"method": "r²SCAN+rVV10", "program": "dft", "energy_above_hull_meV_per_atom": 441, "magnetic_order": "none"}, "notes_on_the_results": {"notes": ["Without the coupling, neither edge is a threefold level that lies clear of the other bands, so no split-off energy is given.", "The remaining notes are on the crystal's structure and ground state.", "In our tests on crystals of molecules, so narrow a gap in r²SCAN+rVV10 was typically 25 to 40% narrower than HSE06's, which may itself be too narrow."]}, "run_times": {"this_property": ["r²SCAN single point, 2 runs (70 atoms): 11 s (18 k-points) and 41 s (72 k-points) on 16 vCPUs (Intel Xeon).", "r²SCAN single point with band energies, 2 runs (70 atoms, 18 k-points): 61 s (bands at 95 k-points) and 73 s (bands at 59 k-points) on 16 vCPUs (Intel Xeon).", "r²SCAN+SOC single point with band energies (70 atoms, 18 k-points, with a search for the band edges over many further k-points): 71 s on 16 vCPUs (Intel Xeon).", "Together these used 69 vCPU-minutes."]}}